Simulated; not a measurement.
{"subject": "Diffusion of one Pt adatom on hydroxylated α-Al₂O₃(0001), with 15.3 bridging OH per nm²", "series": ["Adatoms on hydroxylated α-Al₂O₃(0001), with 15.3 bridging OH per nm², in which the adatom changes"], "substrate": "The cell has Al₄₉H₂₁O₈₄ and one adatom, in 12.58 × 12.58 Å at 120°, and is 23.0 Å high. The slab was cut from the bulk crystal, with 4 Al–O₃–Al layers, of which the lowest is held. Each outer Al was replaced by three H. Its back is bare. Its lattice constants are r²SCAN+rVV10's. Its hydroxyls are in one of three equivalent ordered patterns, so any difference between directions belongs to that pattern, and not to the threefold crystal. The clean slab was relaxed in each semilocal method, also from one random shake, which found nothing lower by over 0.02 eV.", "method": {"r²SCAN+rVV10": "Plane-wave PAW in the DFT code, with a cutoff of 570 eV (the middle of a smooth one), 2 × 2 k-points centred on Γ, Gaussian smearing of 0.01 eV extrapolated to zero, and a dipole correction. Spin is collinear, with a free moment. Each site and saddle is converged to 0.03 eV/Å on DFT's own forces, and each saddle's DFT curvature along its path is negative or nearly zero, unless a doubt says otherwise. Forces had an SCF tolerance of 1e-6 eV an atom, which is looser than the default. Each energy had the default, and the program's search for lower electronic states.", "rev-vdW-DF2": "Converged in the same way in the same cell, with a cutoff of 510 eV. Its points began at r²SCAN+rVV10's, and it had no search of its own for other sites or paths.", "PBEsol": "Converged in the same way in the same cell, with a cutoff of 510 eV. Its points began at r²SCAN+rVV10's, and it had no search of its own for other sites or paths.", "HSE06+D3(BJ)": "Single points on r²SCAN+rVV10's structures, at 510 eV, with the search for lower electronic states. D3 has its published weights, under which its coefficients can jump along a path, so the barriers are HSE06's without it. Only each route's highest saddle was repeated.", "search": "The learned potential PET-MAD-S v1.6.0, corrected to this case's 302 r²SCAN+rVV10 points, proposed the structures. From 16 unlike places it found 35 sites and traced 60 paths between sites. Exchange with the surface's atoms isn't covered. Every energy here is DFT's, but which sites a saddle joins, and the stability of each point in other directions, rest on that corrected potential. Two uncorrected potentials also relaxed starts on and between the surface's caps. DFT tried 4 proposals of theirs, which gave no site under the lowest until then. Routes that stop at a minimum beneath the surface weren't sought.", "left_out": "The energies have no zero-point or thermal part, and no spin–orbit coupling. The cell is neutral, and the surface has no defects but those named."}, "known_errors": ["Against 87 measured barriers on flat faces, mostly of metals, r²SCAN+rVV10's median error is 26% (0.08 eV), more often too high than too low, which misses our mark of 20%. Between cases that share an adatom or a substrate and differ by over 0.1 eV, it has the right order in 169 of 186 pairs, with a mean error of 47% of the mean difference. The measurements have errors too, and those of different laboratories sometimes differ severalfold. Only 9 of them aren't on metals (Ge(001), Si(001), TiO2(110), graphene), and there the median error is 31% (0.09 eV), or 26% in PBEsol.", "Against 26 measured adsorption energies of metal atoms, nearly all on metals, r²SCAN+rVV10's median error is 26% (0.53 eV; always guessing the measured median gives 15%), and it binds too strongly in 21. That misses our mark of 10%.", "A harder search from other starts, begun on another potential, was made for 19 random cases of this sort (4 slower ones, on the less symmetric faces above all, had not ended, and may do worse). It changed 1 of 18 barriers by over 0.03 eV (+0.12 eV), and 3 more had a value in only one of the searches. Rearranged structures are only met by chance, and it met one over 0.1 eV below the usual search's lowest in 4 of those cases. In one its lowest site was 0.1 eV (3%) lower.", "Thicker or wider slabs of this sort weren't tried with an adatom."], "meanings": "An adsorption energy is from the clean slab and the free atom, and is negative where the atom binds. A barrier for hopping is the highest saddle on the lowest route that was found from the adatom's lowest site to a copy of it, less that site's energy. A structure counts as rearranged, and not as a site, if an atom of the slab has left its place, or if the adatom lies over 2 Å below where it would touch the slab from above (by covalent radii). Hydrogen isn't counted in that height, and at a site the hydrogens may have turned, and one may have left its atom, by up to 4.2 Å.", "doubts": ["Some of these results are doubtful; see the notes after them."], "energies_eV": {"adsorption energy": {"r²SCAN+rVV10": -1.984, "rev-vdW-DF2": -2.034, "PBEsol": -2.206, "HSE06+D3(BJ)": -1.785}, "adsorption energy in a structure with a surface bond to H opened": {"r²SCAN+rVV10": -1.904, "rev-vdW-DF2": -1.661, "PBEsol": -1.865}}, "not_found": ["r²SCAN+rVV10 has no barrier for hopping in the easiest direction, as its search ended with no route whose site and highest saddle it had both matched to converged ones."], "agreement_between_methods": ["The adsorption energy spans 0.421 eV among these 4 methods, or 21% of their mean size.", "The adsorption energy in a structure with a surface bond to H opened spans 0.243 eV among these 3 methods, or 13% of their mean size.", "They agree on the sign of each energy that more than one of them gives."], "sites_and_saddles_in_r²SCAN+rVV10": {"lowest site": {"nearest_neighbours_A": "1 O at 1.97", "height_over_the_clean_slab's_outermost_atom_A": 1.12, "most_displaced_atom_of_the_slab_but_any_H_that_keeps_its_bond": "O, by 0.12 Å", "adatom's_Bader_charge_e": -0.18, "adatom's_Hirshfeld_moment_muB": 0.0, "highest_filled_and_lowest_empty_level_at_the_sampled_k_points_from_the_vacuum_eV": {"r²SCAN+rVV10": [-4.69, -2.9], "HSE06+D3(BJ)": [-5.14, -2.35]}, "atoms_around_the_adatom_A": "Pt 0.00 0.00 0.00; O 0.30 0.06 -1.94; H -2.06 -0.25 -1.13; H -1.15 1.74 -1.12; H 1.08 0.68 -2.03; H -0.25 -2.76 -1.10; H 2.22 -1.70 -1.10; O -2.33 -0.40 -2.05; O -1.43 2.03 -2.01; H 1.39 2.79 -1.10; O -0.54 -2.60 -2.00; Al 0.61 -1.54 -2.90; H 3.31 0.27 -1.11; Al -1.23 0.59 -3.25; O 2.13 -1.96 -2.02; O 1.24 2.69 -2.04; O 3.03 0.50 -2.00; H -2.65 -2.46 -1.95"}, "structure with a surface bond to H opened": {"found": "Apart from the search, by a relaxation that began with the atom inside such a bond. Here one O–H bond has gone from 0.96 to 3.41 Å, with that H 1.57 Å from the adatom. Any other method relaxed this structure.", "nearest_neighbours_A": "1 H at 1.57, 1 O at 2.00, 1 O at 2.25", "height_over_the_clean_slab's_outermost_atom_A": 0.82, "most_displaced_atom_of_the_slab_but_any_H_that_keeps_its_bond": "H, by 2.53 Å, with its neighbours 1 Pt at 1.57 Å", "adatom's_Hirshfeld_moment_muB": 1.43, "atoms_around_the_adatom_A": "Pt 0.00 0.00 0.00; H 0.42 0.81 1.28; O -1.02 0.04 -1.72; O 1.49 0.43 -1.64; H -0.05 2.23 -0.83; O 0.79 -2.20 -1.68; H 2.20 1.09 -1.51; H 1.21 -2.52 -0.88; H -1.35 -2.06 -1.63; O -0.16 2.48 -1.76; Al 0.08 1.00 -2.95; Al 1.92 -1.10 -2.60; H -3.31 -0.91 -0.83; Al -2.58 0.48 -2.54; O -2.10 -2.67 -1.66; H -2.24 2.62 -1.66; O 0.54 -0.61 -3.82; H 3.60 -1.31 -0.81; O -3.00 2.01 -1.68; O -3.71 -0.65 -1.67; O 3.44 -1.55 -1.72"}}, "clean_surface": {"band_edges_on_a_Γ_centred_3x3_mesh_from_the_vacuum_eV": {"r²SCAN+rVV10": [-5.57, -0.57], "HSE06+D3(BJ)": [-6.32, -0.63]}, "the_same_at_the_k_points_of_the_adatom's_runs,_which_can_miss_the_edges": {"r²SCAN+rVV10": [-5.57, -0.57], "HSE06+D3(BJ)": [-6.32, -0.63]}}, "free_atom": {"moment_muB": {"r²SCAN+rVV10": 2.0, "rev-vdW-DF2": 2.0, "PBEsol": 2.0, "HSE06+D3(BJ)": 2.0}, "has_fractional_occupations_in": ["rev-vdW-DF2", "PBEsol"]}, "notes_on_the_results": {"doubts": ["The search's lowest site opens no bond of the surface's caps. A separate start, with the atom inside one of the surface's bonds to H, ended with one O–H bond open, 0.08 eV higher in r²SCAN+rVV10. That is only a local minimum, and other such structures, which can be far lower, weren't sought.", "The search in r²SCAN+rVV10 stopped at its limit of paths or time, with rival routes untraced, so a barrier may be too high."]}, "run_times": ["r²SCAN+rVV10 relaxation of a clean slab (154 atoms): 145 s on 16 vCPUs (AMD EPYC).", "search for sites and paths on the learned potential PET-MAD-S v1.6.0 (155 atoms): 10,696 s on 16 vCPUs (Intel Xeon).", "r²SCAN+rVV10 single points that steer the search in the DFT code, 24 runs (155 atoms): 326 to 1,782 s each on 16 vCPUs (AMD EPYC, Intel Xeon).", "search for sites and paths on the learned potential PET-MAD-S v1.6.0, corrected to the DFT points so far, 7 runs (155 atoms): 14,233 to 21,122 s each on 16 vCPUs (AMD EPYC, Intel Xeon).", "r²SCAN+rVV10 single points that steer the search in the DFT code, 56 runs (155 atoms): 14 to 44 s each on one H100.", "r²SCAN+rVV10 points that settle a minimum, and its search for lower states, in the DFT code, 4 runs (155 atoms): 44 to 137 s each on one H100.", "r²SCAN+rVV10 points that settle a saddle, and its search for lower states, in the DFT code, 25 runs (155 atoms): 45 to 366 s each on one H100.", "search for sites between the caps, on the learned potential PET-MAD-S v1.6.0 (155 atoms): 135 s on 16 vCPUs (Intel Xeon).", "search for sites between the caps, on the learned potential PET-OMat-S v1.0.0 (155 atoms): 557 s on 16 vCPUs (AMD EPYC).", "r²SCAN+rVV10 single point of a clean slab, with the search for lower states, in the DFT code (154 atoms): 167 s on 16 vCPUs (AMD EPYC).", "r²SCAN+rVV10 states of a free atom in the DFT code (1 atoms): 323 s on 8 vCPUs (AMD EPYC).", "r²SCAN+rVV10 single point of a clean slab, for its band edges, in the DFT code (154 atoms): 8 s on one H200.", "rev-vdW-DF2 relaxation of a clean slab, 2 runs (154 atoms): 82 to 162 s each on 16 vCPUs (AMD EPYC, Intel Xeon).", "rev-vdW-DF2 points that settle a minimum, and its search for lower states, in the DFT code, 2 runs (155 atoms): 30 to 106 s each on one H100.", "PBEsol relaxation of a clean slab, 2 runs (154 atoms): 75 to 232 s each on 16 vCPUs (Intel Xeon).", "PBEsol points that settle a minimum, and its search for lower states, in the DFT code, 2 runs (155 atoms): 59 to 86 s each on one H100.", "rev-vdW-DF2 single point of a clean slab, with the search for lower states, in the DFT code (154 atoms): 185 s on 16 vCPUs (Intel Xeon).", "rev-vdW-DF2 states of a free atom in the DFT code (1 atoms): 52 s on 8 vCPUs (AMD EPYC).", "PBEsol single point of a clean slab, with the search for lower states, in the DFT code (154 atoms): 157 s on 16 vCPUs (Intel Xeon).", "PBEsol states of a free atom in the DFT code (1 atoms): 22 s on 8 vCPUs (AMD EPYC).", "HSE06+D3(BJ) single point of a clean slab, with the search for lower states, in the DFT code (154 atoms): 50 s on one H100.", "HSE06+D3(BJ) states of a free atom in the DFT code (1 atoms): 70 s on 8 vCPUs (AMD EPYC).", "HSE06+D3(BJ) single point of a clean slab, for its band edges, in the DFT code (154 atoms): 14 s on one H100.", "HSE06+D3(BJ) single points, with the search for lower states, in the DFT code (155 atoms): 41 s on one H100."]}